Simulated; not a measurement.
{"formula": "RuZn4", "space_group": "I4/m", "property": "plasma frequency and Fermi velocity", "method": {"name": "r²SCAN", "program": "The DFT code and BoltzTraP2 26.3.1", "known_error": "In our tests on 28 metals, its plasma frequencies missed the measured ones by 13% in the median and were mostly too high, most of all in the magnets Fe and FeSn, at 1.7 and 2.6 times the measured."}, "notes": ["BoltzTraP2 interpolated the bands from 1132 irreducible k-points. The sums over the Fermi surface are at 300 K, without spin–orbit coupling. The plasma frequency is Drude's, unscreened. All electrons are taken to have one mean free path λ, which isn't calculated. Correlations that make electrons heavier are left out.", "These are the figures of the magnetic order that is given, and can change much with that order."], "caution": "The crystal's structure or ground state is in some doubt; see the notes after the results.", "structure": {"cell": {"a": 6.282, "c": 3.452}, "sites": [["Ru", "2a", 0, 0, 0], ["Zn", "8h", 0.2028, 0.3959, 0]], "relaxed_in": "r²SCAN", "starting_structure": "a calculated one from the Alexandria database"}, "values": {"plasma_frequency_eV": 3.47, "rms_fermi_velocity_1e5_m_per_s": 4.92, "resistivity_times_mean_free_path_1e-16_ohm_m2": 22.6, "lowest_plasma_frequency_eV": 3.41, "highest_plasma_frequency_eV": 3.58, "resistivity_times_mean_free_path_along_best_axis_1e-16_ohm_m2": 22.0, "resistivity_times_mean_free_path_along_worst_axis_1e-16_ohm_m2": 24.1, "spin_polarisation_of_current_percent": 23}, "ground_state": {"method": "r²SCAN", "program": "dft", "energy_above_hull_meV_per_atom": 81, "magnetic_order": "ferromagnetic", "kind_of_order_is_decided_in_this_method": false}, "notes_on_the_results": {"notes": ["The plasma frequency is 3.41 eV in the ab plane and 3.58 along c, with a root mean square of 3.47.", "The resistivity times λ is 22.0 × 10⁻¹⁶ Ω m² in the ab plane and 24.1 along c, with a harmonic mean of 22.6.", "The mean plasma frequency is 2.72 eV for the majority spin and 2.15 eV for the minority spin, which add in squares. In these sums the two spins have 0.19 and 0.07 states per eV and atom, with root-mean-square velocities of 4.49 and 5.97 × 10⁵ m/s. With one relaxation time, the current's spin polarisation is 23%, in favour of the majority spin.", "The remaining notes are on the crystal's structure and ground state.", "The magnetic order is undecided, since the lowest states are too close to rank with confidence. DFT often gives a metal weak moments that the real one lacks, so this one's may not be real."]}, "run_times": {"this_property": ["r²SCAN single point with band energies, 5 runs (5 atoms, 1,296 k-points, spin-polarised): from 8 s (bands at 168 k-points) to 23 s (bands at 1,132 k-points) on 16 vCPUs, summing to 82 s.", "BoltzTraP2, band interpolation and Boltzmann transport, 3 runs (5 atoms, 8 bands): from 7 s (168 irreducible k-points) to 15 s (1,132 irreducible k-points) on 4 vCPUs (AMD EPYC), summing to 30 s.", "Together these used 24 vCPU-minutes."]}}